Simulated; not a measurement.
{"property": "how strain changes a point defect's energies", "host": "zinc-blende CdTe", "formula": "CdTe", "defect": "Au on a site of Cd", "symbol": "Au_Cd", "method": "Plane-wave PAW DFT, in a supercell of 256 sites with one k-point away from Γ, Gaussian smearing of 0.01 eV and no symmetry, at 0 K and without vibrations, dispersion or spin–orbit coupling. Each charge starts from its own lowest site, structure and spin, which a search of many sites, rebonded shapes and random moves had found in r²SCAN and HSE06, without strain. HSE06 relaxed the atoms to 0.005 eV/Å without strain, and to 0.01 at each strain of the series. DD-r²SCAN and r²SCAN each moved the atoms again, without strain. Each method has its own lattice and elastic constants, and its cutoff's middle is 390 eV in HSE06, 450 eV in DD-r²SCAN and 450 eV in r²SCAN. DD-r²SCAN is a dielectric-dependent global hybrid on r²SCAN, whose 13.3% of exact exchange is the inverse of r²SCAN's optical permittivity. Each relaxed cell was searched for lower electronic states, with an open shell's net spin held. A strained one starts from the unstrained structure and magnetic order, so another form may come lower under strain. Dipoles come from the stress less the perfect supercell's, averaged over the defect's own symmetry. Charged formation energies have Kumagai and Oba's correction, with r²SCAN's static permittivity and its slope in the strain. Their dipoles take the band edge's own slope, in place of the program's estimated offset.", "known_error": "Against measurements, and as a share of their mean size, HSE06 missed the volumes of 12 dopants in Si, Ge, GaAs and diamond by 20% on average, the pressure shifts of 16 levels in Si, Ge, GaAs and InP by 19%, and the traceless dipoles of 6 defects in Si and diamond by 26%, with every clear sign right. Most of those levels' shifts are largely the band's own. No other host was checked, and so no oxide or nitride.", "definitions": "Strain and stress are positive in tension. The conventional cell's a lies along x and its b in the plane of x and y, and tensors are listed as xx, yy, zz, yz, xz and xy. The elastic dipole is minus the formation energy's slope in the strain, with the atoms' chemical potentials fixed. The relaxation volume is that energy's slope in the pressure, where 1 Å³ is 6.24 meV/GPa. It's the crystal's change of volume at a fixed number of sites. An atom's listed neighbours are only its nearest, and may leave out bonds that are over about a tenth longer. A charged defect's values depend on where its electrons go, and have the Fermi level tied to the valence band's top unless they name the conduction band. Where a strain splits either edge, dipoles and slopes take its mean, while the series takes the highest valence state and the lowest conduction one. Under biaxial strain the crystal is a film on the named plane with a free face, and under uniaxial stress a bar along the named direction with free sides, both by linear elasticity. Slopes are for the printed orientation under each equivalent plane or direction. The series takes at each sign the one that lowers the energy most, as if the defect could turn. Each charge is oriented and turned by itself, so the difference of two charges' printed slopes needn't be a level's.", "notes": [], "host_crystal": {"space_group": "F-43m", "a_b_c_Å": {"HSE06": [6.564, 6.564, 6.564], "DD-r²SCAN": [6.542, 6.542, 6.542], "r²SCAN": [6.557, 6.557, 6.557]}, "volume_per_atom_Å3": {"HSE06": 35.35, "DD-r²SCAN": 34.99, "r²SCAN": 35.25}, "bulk_modulus_GPa": {"HSE06": 40, "DD-r²SCAN": 42, "r²SCAN": 40}, "elastic_constants_in_HSE06_GPa": {"C11": 52, "C12": 33, "C44": 20}, "band_gap_eV": {"HSE06": 1.5, "DD-r²SCAN": 1.83, "r²SCAN": 1.17}, "gap_under_pressure_meV_per_GPa": {"HSE06": 86.0, "DD-r²SCAN": 83.7, "r²SCAN": 79.7}, "dipole_to_add_per_unit_charge_for_the_conduction_band_in_HSE06_eV": [3.4, 3.4, 3.4, 0.0, 0.0, 0.0]}, "states": [{"charge": 1, "net_spin_μB": 2, "structure_in_HSE06": {"point_group_within_0.04_Å": "mm2", "in_words": "One Au has 4 Te at 2.70 to 2.78 Å, and lies 0.15 Å from a site of Cd, which in the perfect crystal has 4 neighbours at a mean 2.84 Å. The largest moments, in μB, are 0.28 on Te, 0.27 on Au, 0.27 on Te and 0.15 on Te.", "nearest_atoms_Å": ["Au 0.00 0.00 0.00", "Te -1.64 -1.39 -1.64", "Te 1.64 -1.39 1.64", "Te 1.56 1.70 -1.56", "Te -1.56 1.70 1.56"]}, "Bader_charges_and_volumes_in_HSE06": "Au -0.17 e and 30.0 Å³; the perfect host's Cd +0.63 e and 24.9 Å³; the perfect host's Te -0.63 e and 45.7 Å³", "elastic_dipole_eV": {"HSE06": [-1.3, -2.8, -1.3, 0.0, 2.2, 0.0], "DD-r²SCAN": [-1.4, -3.0, -1.4, 0.0, 2.3, 0.0], "r²SCAN": [-1.7, -3.1, -1.7, 0.0, 2.2, 0.0]}, "relaxation_volume_Å3": {"HSE06": -7.3, "DD-r²SCAN": -7.3, "r²SCAN": -8.6}, "relaxation_volume_with_the_Fermi_level_at_the_conduction_band_Å3": {"HSE06": 6.4, "DD-r²SCAN": 6.1, "r²SCAN": 4.2}, "slopes_of_the_formation_energy": {"meV_per_%_of_biaxial_strain": {"(0 0 1), (1 0 0)": {"HSE06": 25, "DD-r²SCAN": 25, "r²SCAN": 25}, "(0 1 0)": {"HSE06": -11, "DD-r²SCAN": -12, "r²SCAN": -8}}, "meV_per_%_of_strain_under_uniaxial_stress": {"[1 1 0], [1 -1 0], [0 1 1], [0 1 -1]": {"HSE06": 12, "DD-r²SCAN": 13, "r²SCAN": 13}, "[1 0 -1]": {"HSE06": 17, "DD-r²SCAN": 16, "r²SCAN": 18}, "[1 0 1]": {"HSE06": -28, "DD-r²SCAN": -29, "r²SCAN": -26}}}}, {"charge": 0, "net_spin_μB": 1, "structure_in_HSE06": {"point_group_within_0.04_Å": "-42m", "in_words": "One Au has 4 Te at 2.75 Å, and lies on a site of Cd, which in the perfect crystal has 4 neighbours at a mean 2.84 Å. The largest moments, in μB, are 0.19 on Au, 0.12 on Te, 0.12 on Te and 0.12 on Te.", "nearest_atoms_Å": ["Au 0.00 0.00 0.00", "Te -1.63 -1.50 -1.62", "Te 1.63 1.50 -1.62", "Te 1.62 -1.50 1.63", "Te -1.62 1.50 1.63"]}, "Bader_charges_and_volumes_in_HSE06": "Au -0.17 e and 30.1 Å³", "elastic_dipole_eV": {"HSE06": [-1.5, -4.7, -1.5, 0.0, 0.0, 0.0], "DD-r²SCAN": [-1.6, -4.9, -1.6, 0.0, 0.0, 0.0], "r²SCAN": [-1.7, -4.6, -1.7, 0.0, 0.0, 0.0]}, "relaxation_volume_Å3": {"HSE06": -10.4, "DD-r²SCAN": -10.3, "r²SCAN": -10.7}, "slopes_of_the_formation_energy": {"meV_per_%_of_biaxial_strain": {"(0 0 1), (1 0 0)": {"HSE06": 42, "DD-r²SCAN": 43, "r²SCAN": 40}, "(0 1 0)": {"HSE06": -31, "DD-r²SCAN": -33, "r²SCAN": -28}}, "meV_per_%_of_strain_under_uniaxial_stress": {"[1 1 0], [1 -1 0], [0 1 1], [0 1 -1]": {"HSE06": 21, "DD-r²SCAN": 22, "r²SCAN": 20}, "[1 0 -1], [1 0 1]": {"HSE06": -15, "DD-r²SCAN": -16, "r²SCAN": -14}}}}, {"charge": -1, "net_spin_μB": 0, "structure_in_HSE06": {"point_group_within_0.04_Å": "-43m", "in_words": "One Au has 4 Te at 2.76 Å, and lies on a site of Cd, which in the perfect crystal has 4 neighbours at a mean 2.84 Å.", "nearest_atoms_Å": ["Au 0.00 0.00 0.00", "Te -1.59 -1.59 -1.59", "Te 1.59 1.59 -1.59", "Te 1.59 -1.59 1.59", "Te -1.59 1.59 1.59"]}, "Bader_charges_and_volumes_in_HSE06": "Au -0.20 e and 30.4 Å³", "elastic_dipole_eV": {"HSE06": [-2.6, -2.6, -2.6, 0.0, 0.0, 0.0], "DD-r²SCAN": [-2.8, -2.8, -2.8, 0.0, 0.0, 0.0], "r²SCAN": [-2.8, -2.8, -2.8, 0.0, 0.0, 0.0]}, "relaxation_volume_Å3": {"HSE06": -10.7, "DD-r²SCAN": -10.8, "r²SCAN": -11.0}, "relaxation_volume_with_the_Fermi_level_at_the_conduction_band_Å3": {"HSE06": -24.5, "DD-r²SCAN": -24.2, "r²SCAN": -23.7}, "slopes_of_the_formation_energy": {"meV_per_%_of_biaxial_strain": {"(0 0 1), (0 1 0), (1 0 0)": {"HSE06": 19, "DD-r²SCAN": 19, "r²SCAN": 18}}, "meV_per_%_of_strain_under_uniaxial_stress": {"[1 1 0], [1 -1 0], [1 0 -1], [0 1 1], [0 1 -1], [1 0 1]": {"HSE06": 9, "DD-r²SCAN": 9, "r²SCAN": 9}}}}], "levels": [{"transition": "(+1/0)", "notes": ["In HSE06 and r²SCAN it lies outside the gap."], "above_the_valence_band_eV": {"HSE06": -0.02, "DD-r²SCAN": 0.1, "r²SCAN": -0.05}, "growth_of_its_distance_from_the_valence_band_meV_per_GPa": {"HSE06": -19, "DD-r²SCAN": -19, "r²SCAN": -13}, "growth_of_its_distance_from_the_conduction_band_meV_per_GPa": {"HSE06": 105, "DD-r²SCAN": 102, "r²SCAN": 93}}, {"transition": "(0/-1)", "above_the_valence_band_eV": {"HSE06": 0.33, "DD-r²SCAN": 0.47, "r²SCAN": 0.26}, "growth_of_its_distance_from_the_valence_band_meV_per_GPa": {"HSE06": -2, "DD-r²SCAN": -3, "r²SCAN": -2}, "growth_of_its_distance_from_the_conduction_band_meV_per_GPa": {"HSE06": 88, "DD-r²SCAN": 87, "r²SCAN": 81}}], "agreement_of_the_methods": "Each of the defect's volumes and slopes has 3 methods. Of the 19 that aren't close to zero, they agree on every sign, and their range is a median 7% of the largest size. They agree on the order of the charges' volumes.", "series_in_HSE06": {"hydrostatic_pressure": {"volume_change_%": [-1.5, 0.0, 1.5], "pressure_GPa": [0.61, 0.0, -0.57], "band_gap_eV": [1.552, 1.501, 1.45], "charge_+1": {"change_in_formation_energy_meV": [-29, 0, 27], "the_same_at_the_conduction_band_meV": [23, 0, -24], "mean_distance_from_Au_to_its_4_nearest_Te_Å": [2.73, 2.742, 2.754]}, "charge_0": {"change_in_formation_energy_meV": [-39, 0, 38], "mean_distance_from_Au_to_its_4_nearest_Te_Å": [2.733, 2.747, 2.761]}, "charge_-1": {"change_in_formation_energy_meV": [-41, 0, 39], "mean_distance_from_Au_to_its_4_nearest_Te_Å": [2.745, 2.759, 2.773]}, "(+1/0)_above_the_valence_band_eV": [-0.027, -0.017, -0.006], "notes": ["At -1.5%, 0 and +1.5%, (+1/0) lies in the valence band, so the charge +1 isn't stable in the gap there, though the supercell holds it."], "(0/-1)_above_the_valence_band_eV": [0.333, 0.335, 0.336]}, "biaxial_strain_on_(0 0 1)_unless_another_is_named": {"strain_%": [-2.0, -1.0, 0.0, 1.0, 2.0], "stress_GPa": [-0.88, -0.43, 0.0, 0.41, 0.79], "volume_change_per_unit_strain": 0.7, "band_gap_eV": [1.487, 1.497, 1.501, 1.427, 1.356], "rise_of_the_valence_top_beyond_its_mean_slope_meV": [56, 27, 0, 48, 92], "what_spin–orbit_coupling_would_add_to_that_rise_meV": [2, 1, 0, -23, -43], "charge_+1": {"plane": ["(0 0 1)", "(0 0 1)", null, "(0 1 0)", "(0 1 0)"], "change_in_formation_energy_meV": [-77, -33, 0, 36, 62], "the_same_at_the_conduction_band_meV": [-90, -37, 0, -38, -82], "mean_distance_from_Au_to_its_4_nearest_Te_Å": [2.727, 2.732, 2.742, 2.748, 2.754]}, "charge_0": {"plane": ["(0 0 1)", "(0 0 1)", null, "(0 1 0)", "(0 1 0)"], "change_in_formation_energy_meV": [-91, -44, 0, -30, -57], "mean_distance_from_Au_to_its_4_nearest_Te_Å": [2.736, 2.741, 2.747, 2.752, 2.757]}, "charge_-1": {"change_in_formation_energy_meV": [-94, -46, 0, -30, -56], "mean_distance_from_Au_to_its_4_nearest_Te_Å": [2.748, 2.753, 2.759, 2.766, 2.773]}, "(+1/0)_above_the_valence_band_eV": [-0.031, -0.027, -0.017, -0.082, -0.136], "notes": ["At -2%, -1%, 0, +1% and +2%, (+1/0) lies in the valence band, so the charge +1 isn't stable in the gap there, though the supercell holds it."], "(0/-1)_above_the_valence_band_eV": [0.331, 0.333, 0.335, 0.334, 0.336]}, "uniaxial_stress_along_[1 1 0]_unless_another_is_named": {"strain_%": [-1.0, 0.0, 1.0], "stress_GPa": [-0.42, 0.0, 0.41], "volume_change_per_unit_strain": 0.35, "band_gap_eV": [1.472, 1.501, 1.464], "rise_of_the_valence_top_beyond_its_mean_slope_meV": [40, 0, 24], "what_spin–orbit_coupling_would_add_to_that_rise_meV": [-18, 0, -5], "charge_+1": {"direction": ["[1 0 -1]", null, "[1 0 1]"], "change_in_formation_energy_meV": [21, 0, -3], "the_same_at_the_conduction_band_meV": [-7, 0, -39], "mean_distance_from_Au_to_its_4_nearest_Te_Å": [2.74, 2.742, 2.745]}, "charge_0": {"direction": ["[1 1 0]", null, "[1 0 -1]"], "change_in_formation_energy_meV": [-37, 0, -15], "mean_distance_from_Au_to_its_4_nearest_Te_Å": [2.745, 2.747, 2.749]}, "charge_-1": {"change_in_formation_energy_meV": [-49, 0, -14], "mean_distance_from_Au_to_its_4_nearest_Te_Å": [2.756, 2.759, 2.763]}, "(+1/0)_above_the_valence_band_eV": [-0.074, -0.017, -0.029], "notes": ["At -1%, 0 and +1%, (+1/0) lies in the valence band, so the charge +1 isn't stable in the gap there, though the supercell holds it."], "(0/-1)_above_the_valence_band_eV": [0.323, 0.335, 0.335]}}, "run_times": ["HSE06 relaxation and search for lower states of the perfect supercell, in the DFT code (256 atoms): 171 s on one H100.", "HSE06 relaxation and search for lower states, in the DFT code, 4 runs (256 atoms): 184 to 456 s each on one H100.", "HSE06 relaxations and searches for lower states under strain of the perfect supercell, in the DFT code, 6 runs (256 atoms): 313 to 651 s each on one H100.", "HSE06 relaxations and searches for lower states under strain, in the DFT code, 3 runs (256 atoms): 1,327 to 1,513 s each on one H100.", "DD-r²SCAN relaxation and search for lower states of the perfect supercell, in the DFT code (256 atoms): 246 s on one H100.", "DD-r²SCAN relaxation and search for lower states, in the DFT code, 3 runs (256 atoms): 254 to 508 s each on one H100.", "r²SCAN relaxation and search for lower states of the perfect supercell, in the DFT code (256 atoms): 874 s on 32 vCPUs (Intel Xeon).", "r²SCAN relaxation and search for lower states, in the DFT code, 3 runs (256 atoms): 973 to 2,036 s each on 32 vCPUs (AMD EPYC 9755, Intel Xeon 6975P-C)."]}